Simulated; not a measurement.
{"formula": "MnFeOTe", "space_group": "P2_1/m", "property": "Bader charges", "method": {"name": "r²SCAN, with Bader's analysis of the density", "program": "our DFT code", "known_error": "In our tests on over 100 crystals, our DFT code's and VASP's mean charges of an element differed by 0.01 e in the median, and by about 0.3 e at most, in perchlorates, where our DFT code's match a calculation with all the electrons."}, "notes": ["A Bader charge is not an oxidation state: in a salt it's usually smaller, and in an alloy it also counts how the atoms share the space.", "Our own script averages the atoms' charges, and gives any maximum of the density on a bond between two like atoms of a non-metal or metalloid to those atoms.", "Electrons between the atoms, as in an electride, count as an atom's unless the density has a maximum there.", "The values leave out spin–orbit coupling.", "The remaining notes are on the crystal's structure and ground state.", "r²SCAN can give a metal moments that are too large, or that the real one lacks, and can choose the wrong order.", "r²SCAN puts the magnetic metals Cr, Fe and Co too low in energy beside many of their compounds, so this crystal's energy above the hull may be too high."], "caution": "The crystal's structure or ground state is in some doubt; see the notes after the results.", "values": {"mean_charges_e": {"Mn": 1.35, "Fe": 0.65, "O": -1.31, "Te": -0.69}, "mean_basin_volumes_Å3": {"Mn": 12.7, "Fe": 12.6, "O": 13.5, "Te": 37.3}}, "structure": {"cell": {"a": 6.141, "b": 3.906, "c": 7.015, "beta": 115.27}, "sites": [["Mn", "2e", 0.0414, 0.25, 0.1783], ["Fe", "2e", 0.5801, 0.25, 0.6313], ["O", "2e", 0.9008, 0.25, 0.8481], ["Te", "2e", 0.6506, 0.25, 0.2846]], "relaxed_in": "r²SCAN", "starting_structure": "a calculated one from the Open Quantum Materials Database"}, "ground_state": {"method": "r²SCAN", "program": "our DFT code", "energy_above_hull_meV_per_atom": 89, "magnetic_order": "ferrimagnetic"}, "notes_on_the_results": {"notes": ["The remaining notes are on the crystal's structure and ground state.", "The crystal's relaxation moved far from the starting structure.", "The crystal's relaxation began in space group P4/nmm with 8 atoms in the primitive cell, and didn't keep that symmetry.", "Against the structure on which the magnetic orders were first compared, the lowest one's relaxation strains the crystal by up to 28.4% and shifts atoms by up to 1.72 Å."]}, "run_times": {"this_property": ["Our DFT code, r²SCAN single point with Bader charges (8 atoms, 616 k-points, spin-polarised): 43 s on 16 vCPUs (AMD EPYC)."]}}